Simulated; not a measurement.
{"formula": "HfGe2O6", "space_group": "C2/c", "property": "band gap", "method": {"name": "HSE06, without phonons or spin–orbit coupling, but for the values that name the coupling", "program": "dft"}, "notes": ["The change that spin–orbit coupling makes to the gap is from HSE06 made self-consistent with it.", "Coordinates of k are in the reciprocal axes of the conventional cell."], "values": {"band_gap_eV": 5.96, "gap_type": "indirect, but nearly direct", "valence_top_at": "zone-boundary point k = (1, 0, 0)", "conduction_bottom_at": "Γ", "least_direct_gap_eV": 5.99, "least_direct_gap_at": "Γ", "band_gap_with_spin_orbit_eV": 5.97, "least_direct_gap_with_spin_orbit_eV": 5.99}, "structure": {"cell": {"a": 10.188, "b": 9.296, "c": 5.649, "beta": 109.48}, "sites": [["Hf", "4e", 0, 0.107, 0.25], ["Ge", "8f", 0.2012, 0.417, 0.2504], ["O", "8f", 0.1148, 0.0626, 0.6298], ["O", "8f", 0.134, 0.4911, 0.9528], ["O", "8f", 0.1456, 0.2405, 0.2303]], "relaxed_in": "r²SCAN", "starting_structure": "a calculated one from the Alexandria database"}, "ground_state": {"method": "r²SCAN", "program": "dft", "energy_above_hull_meV_per_atom": 63, "band_gap_eV": 4.75, "band_gap_with_spin_orbit_eV": 4.75, "magnetic_order": "none"}, "notes_on_the_results": {"on_the_method": {"known_error": "In our tests on crystals other than halides to which it gave 4 to 6 eV, HSE06 missed 14 measured band gaps by 0.4 eV on average, nearly always too narrow, and 28 edges of absorption by as much, either way."}}, "run_times": {"this_property": ["HSE06 single point (18 atoms, 24 k-points): 46 s on 16 vCPUs (AMD EPYC).", "HSE06 single point with band energies (18 atoms, 18 k-points, bands at 1 k-point): 34 s on 16 vCPUs (AMD EPYC).", "HSE06+SOC single point with band energies (18 atoms, 18 k-points, bands at 1 k-point): 3.3 min on 32 vCPUs (AMD EPYC).", "Together these used 2.1 vCPU-hours."]}}